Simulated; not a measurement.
{"formula": "Tl3Y3NpSe8", "space_group": "R-3m", "property": "altermagnetism and spin splitting", "method": {"name": "r²SCAN+rVV10", "program": "dft", "known_error": "Its classing of a given order agreed with a second analysis for all 137 antiferromagnets in our tests, so it is as sure as the calculated order and structure."}, "notes": ["These values belong to the calculated collinear order, which may well not be the real one, and another order would have others.", "The values leave out spin–orbit coupling.", "The remaining notes are on the crystal's structure and ground state.", "A partly filled 5f shell has several states in r²SCAN, and a calculation can end in one that is up to 0.1 eV per atom above the lowest, with another gap and another ranking of the magnetic orders.", "The moments on neptunium are the spins alone, without the orbital moment, which opposes the spin and is usually as large or larger. The real moments on neptunium, and their order, may be quite different, or they may vanish.", "r²SCAN puts the filled 5f levels of neptunium too high and the empty ones too low, so the real gap may be much wider than r²SCAN's.", "r²SCAN+rVV10 can choose the wrong magnetic order, or give one to a crystal that really has none."], "caution": "The crystal's structure or ground state is in some doubt; see the notes after the results.", "values": {"is_altermagnet": false, "largest_spin_moment_within_a_sphere_μB": 3.07}, "structure": {"cell": {"a": 8.257, "c": 23.115}, "sites": [["Tl", "9d", 0.5, 0, 0.5], ["Y", "9e", 0.5, 0, 0], ["Np", "3a", 0, 0, 0], ["Se", "6c", 0, 0, 0.2648], ["Se", "18h", 0.165, 0.835, 0.0681]], "relaxed_in": "r²SCAN+rVV10", "starting_structure": "a calculated one from the Alexandria database"}, "ground_state": {"method": "r²SCAN+rVV10", "program": "dft", "energy_above_hull_meV_per_atom": 22, "magnetic_order": "antiferromagnetic", "kind_of_order_is_decided_in_this_method": false}, "notes_on_the_results": {"notes": ["In the calculated order, spins are opposed in 2/3 of the Np–Np pairs at 8.26 Å and in 1/3 at 9.06 Å. The real crystal's pattern can be another.", "It isn't an altermagnet, since a translation takes one spin's atoms to the other's, which makes the two spins' bands the same at every k-point. None of the orders that were searched is one.", "The remaining notes are on the crystal's structure and ground state.", "The magnetic order is undecided, since the states that were compared may fill their orbitals differently.", "The ground state's band edges weren't searched for again with spin–orbit coupling, so its gap with that may be too wide."]}}